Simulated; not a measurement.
{"title": "Hf dissolved in Ti₅Si₃", "series": ["Guests in Ti₅Si₃, on the Si site", "Guests in Ti₅Si₃, on the Ti site", "Hf in silicides, on a metal's site", "Hf in silicides, on a non-metal's site"], "method": "Plane-wave PAW DFT in our DFT code, in a neutral periodic cell of the ideal crystal, of fixed size, at 0 K, with no zero-point energy or spin–orbit coupling. The learned potential PET-OMat-S 1.0 proposed starting structures, and gives none of the values. r²SCAN relaxed them with quicker settings: a 2×2×2 k-mesh, a smearing of 0.2 eV, coarser grids, larger cores for a host's late metals, and plane waves that fade out around 390 eV. r²SCAN's energies are single points at those structures, on a 5×5×5 mesh (interpolated from a coarser one) with that cutoff at 390 eV and a search for lower electronic and magnetic states, and are extrapolated from a smearing of 0.1 eV to none. PBEsol, RPBE and optB86b-vdW gave single points on the coarse mesh, with spin only where r²SCAN has moments and with those structures stretched to each one's own lattice, and take r²SCAN's correction for the mesh.", "definitions": "A solution energy is that of putting one guest atom in the crystal, and is positive where that costs energy. The guest comes from hexagonal close-packed Hf. A removed host atom goes to a reservoir at either of two limits. Each is where the host meets that pure element (hexagonal close-packed Ti; diamond-cubic Si) or, if that comes first, where the other element's vacancies cost nothing. Each method has its own limits, which are named as in r²SCAN. These are outer bounds, which ignore antisites, the host's other compounds and any that the guest would form. A relaxation volume is by how much the defect would swell the crystal at a fixed shape (which the bulk modulus also assumes), from the cell's pressure. The strain energy is roughly what that swelling would take off the solution energy, and hasn't been taken off. A route's highest saddle includes the making of any vacancy, and so is its activation energy in equilibrium, along its easiest direction. Routes and sites that aren't listed aren't compared, and may be lower.", "known_errors": "These solution energies haven't been checked against measurements. In compounds, activation energies were on average 51% off the measured ones, and 9 of 10 were too high. That misses our mark for the values. In tests, a final mesh 1.6 times as dense moved 9 solution energies by 0.03 eV on average (0.9% of their size, and 0.06 eV at most). Cells of twice the size moved 15 solution energies by 0.05 eV on average (1.4% of their size, and 0.19 eV at most). VASP in our DFT code's place moved 9 solution energies by 0.01 eV on average (0.3% of their size, and 0.03 eV at most).", "doubts": ["Some of these results are doubtful; see the notes after them."], "host": {"name": "Ti₅Si₃", "structure": "Mn₅Si₃ type", "space_group": "P6_3/mcm (193)", "r²SCAN lattice constants, Å": [7.444, 7.444, 5.113], "r²SCAN bulk modulus, GPa": 148, "supercell": "144 sites, at least 12.89 Å from their images", "formation energy, eV per atom": {"r²SCAN": -0.81, "PBEsol": -0.84, "RPBE": -0.75, "optB86b-vdW": -0.78}, "r²SCAN chemical potentials, in eV from the pure elements'": {"Ti-rich": {"Ti": 0.0, "Si": -2.17}, "Si-rich": {"Ti": -1.3, "Si": 0.0}}}, "sites": {"on the Ti site": {"solution energy, eV": {"against pure Ti": {"r²SCAN": -0.08, "PBEsol": -0.07, "RPBE": -0.07, "optB86b-vdW": -0.07}, "Ti-rich": {"r²SCAN": -0.08, "PBEsol": -0.07, "RPBE": -0.07, "optB86b-vdW": -0.07}, "Si-rich": {"r²SCAN": -1.39, "PBEsol": -1.42, "RPBE": -1.27, "optB86b-vdW": -1.31}}, "agreement": "r²SCAN, PBEsol, RPBE and optB86b-vdW put its value against pure Ti from -0.08 to -0.07 eV, a spread of 12% of r²SCAN's value.", "in r²SCAN": {"guest's nearest atoms' distances, Å": {"Si": [2.62, 2.62, 2.75, 2.83, 2.83], "Ti": [3.16, 3.16, 3.17, 3.17, 3.17, 3.17, 3.17, 3.17, 3.18, 3.19]}, "guest's moment, μB": 0.0, "relaxation volume, Å³": 4.4, "those distances in the perfect crystal, Å": {"Si": [2.56, 2.56, 2.66, 2.77, 2.77], "Ti": [3.12, 3.12, 3.12, 3.12, 3.16, 3.16, 3.16, 3.16, 3.23, 3.23]}, "guest's distance from the site, Å": 0.08, "largest move of a host atom, Å": 0.07, "strain energy of the fixed cell, eV": 0.0, "atoms around the guest (x y z from it, Å)": "Si 2.08 1.58 0.00; Si -2.41 -1.01 0.00; Si 1.38 -2.38 0.00; Si 0.57 -0.98 -2.59; Si 0.57 -0.98 2.59; Ti -1.84 -0.08 2.57; Ti -1.84 -0.08 -2.57; Ti 0.99 1.55 -2.58; Ti 0.99 1.55 2.58; Ti -0.90 -2.76 -1.28; Ti -0.90 -2.75 1.28; Ti 2.83 -0.60 -1.28; Ti 2.83 -0.60 1.28; Ti 0.06 3.18 0.00; Ti -2.79 1.54 0.00", "each Wyckoff site's energy over the lowest, with the quicker settings, eV": [["4d", 0.78], ["6g", 0.0]]}}, "on the Si site": {"solution energy, eV": {"against pure Si": {"r²SCAN": 4.16, "PBEsol": 4.05, "RPBE": 3.92, "optB86b-vdW": 3.84}, "Ti-rich": {"r²SCAN": 1.99, "PBEsol": 1.81, "RPBE": 1.92, "optB86b-vdW": 1.77}, "Si-rich": {"r²SCAN": 4.16, "PBEsol": 4.05, "RPBE": 3.92, "optB86b-vdW": 3.84}}, "agreement": "r²SCAN, PBEsol, RPBE and optB86b-vdW put its value against pure Si from 3.84 to 4.16 eV, a spread of 8% of r²SCAN's value.", "in r²SCAN": {"guest's nearest atoms' distances, Å": {"Ti": [2.67, 2.67, 2.67, 2.67, 2.7, 2.7, 2.8, 2.93, 2.93], "Si": [2.85, 2.85]}, "guest's moment, μB": 0.03, "relaxation volume, Å³": 10.7, "those distances in the perfect crystal, Å": {"Ti": [2.56, 2.56, 2.63, 2.63, 2.63, 2.63, 2.66, 2.77, 2.77], "Si": [3.02, 3.02]}, "guest's distance from the site, Å": 0.15, "largest move of a host atom, Å": 0.28, "strain energy of the fixed cell, eV": 0.02, "atoms around the guest (x y z from it, Å)": "Ti 1.59 1.70 1.30; Ti 1.59 1.70 -1.30; Ti -2.27 -0.53 -1.30; Ti -2.27 -0.53 1.30; Ti 2.47 -1.08 0.00; Ti -0.30 -2.68 0.00; Ti -1.40 2.42 0.00; Si -0.73 1.26 2.45; Si -0.73 1.26 -2.45; Ti 0.63 -1.09 -2.65; Ti 0.63 -1.09 2.65"}}}, "compared": {"Ti-rich": {"lowest of these sites": {"r²SCAN": "Ti site", "PBEsol": "Ti site", "RPBE": "Ti site", "optB86b-vdW": "Ti site"}, "each route's highest saddle over the guest on its lowest site, eV": {"by Ti vacancies": {"r²SCAN": 5.77, "PBEsol": 5.87, "RPBE": 5.38, "optB86b-vdW": 5.58}}}, "Si-rich": {"lowest of these sites": {"r²SCAN": "Ti site", "PBEsol": "Ti site", "RPBE": "Ti site", "optB86b-vdW": "Ti site"}, "each route's highest saddle over the guest on its lowest site, eV": {"by Ti vacancies": {"r²SCAN": 4.47, "PBEsol": 4.53, "RPBE": 4.18, "optB86b-vdW": 4.34}}}}, "notes_on_the_results": {"doubts": ["The route by Ti vacancies has doubts, which its own record lists."]}, "run_times": ["r²SCAN relaxation of the perfect supercell, in our DFT code (144 atoms): 132 s on 16 vCPUs (AMD EPYC).", "r²SCAN single points at the full cutoff, on the fine mesh with a search for lower electronic states, and on the coarse mesh, in our DFT code, 3 runs (144 atoms): 1,320 to 3,229 s each on 32 vCPUs (AMD EPYC).", "single points in PBEsol, RPBE, optB86b-vdW, in our DFT code, 3 runs (144 atoms): 230 to 1,648 s each on 8 vCPUs (AMD EPYC, Intel Xeon).", "relaxations of a reference crystal or molecule in each functional, in our DFT code, 8 runs (2 to 16 atoms): 5 to 34 s each on 8 vCPUs (AMD EPYC).", "a search for single sites' forms with the learned potential PET-OMat-S 1.0, which only proposes structures, 2 runs (144 atoms): 51 to 127 s each on 4 vCPUs (Intel Xeon).", "r²SCAN relaxations of one site, in our DFT code, 2 runs (144 atoms): 600 to 972 s each on 8 vCPUs (Intel Xeon)."]}